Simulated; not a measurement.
{"formula": "Fe3Sn2", "space_group": "R-3m", "property": "vacancy", "of": {"defect": "Sn vacancy", "site": ["Sn", "6c", 0, 0, 0.3303], "charge": 0}, "method": {"name": "r²SCAN supercell, relaxed in a fixed cell", "program": "dft", "known_error": "In 25 pure metals the vacancy's energy was 0.3 eV from the measured one on average and up to 1.1 eV off; no alloy or metallic compound was checked, and of magnetic compounds only two oxides, whose O vacancies were 0.3 and 0.9 eV too high."}, "notes": ["It is in a ferromagnetic supercell of 60 atoms that repeats every 10.5 Å.", "An element's sites are numbered in the order in which the structure lists them.", "The values leave out spin–orbit coupling.", "The remaining notes are on the crystal's structure and ground state.", "r²SCAN puts the magnetic metals Cr, Fe and Co too low in energy beside many of their compounds, so one that has been made can seem unstable, most of all where that element is among its competing phases. r²SCAN puts grey tin, the reference for Sn, about 0.1 eV per atom too far below white tin, the metal (against the real difference in Mehl et al., arXiv:2010.07168). So a metal's formation energy can be about 0.1 eV too high for each Sn atom, as our fit to measured intermetallics also finds, with a wide scatter. That changes its energy above the hull only where elemental Sn is a competing phase.", "r²SCAN can give a metal moments that are too large, or that the real one lacks, and can choose the wrong order."], "caution": "Some of these results are doubtful; see the notes after them.", "structure": {"cell": {"a": 5.333, "c": 20.008}, "sites": [["Fe", "18h", 0.1596, 0.8404, 0.4468], ["Sn", "6c", 0, 0, 0.1047], ["Sn", "6c", 0, 0, 0.3303]], "relaxed_in": "r²SCAN", "starting_structure": "a calculated one from the Materials Project"}, "values": {"formation_energy_with_its_atom_put_in_its_element_eV": 1.98, "the_same_with_no_atom_moved_eV": 2.23, "element_as": "grey Sn (space group Fd-3m)", "change_of_net_moment_muB": 1.1}, "ground_state": {"method": "r²SCAN", "program": "dft", "energy_above_hull_meV_per_atom": 70, "magnetic_order": "ferromagnetic"}, "notes_on_the_results": {"notes": ["Of the sites that DFT relaxed, the cheapest is Sn2.", "Relaxing moves the nearest atoms: 6 Fe by 0.03 Å outwards on average; 3 Sn by 0.20 Å inwards on average.", "A learned potential (PET-OMat) gave DFT its first guesses, and found no other low minimum by pushing the atoms around this vacancy. Also relaxed: Sn1, 0.13 eV higher (its largest move is Fe's 0.12 Å).", "The crystal lies above a mixture that has elemental Sn, so Sn's chemical potential in it may be above the element's, which would raise the energy by as much.", "The remaining notes are on the crystal's structure and ground state.", "Learned potentials relaxed some other structures of this formula and put them higher, and DFT didn't calculate them, so one may still be lower."]}, "run_times": {"this_property": ["The learned potential PET-OMat, relaxations of a supercell with a vacancy (59 atoms, 2 defect positions): 30 s on 16 vCPUs (AMD EPYC).", "r²SCAN relaxation in a fixed cell, 3 runs (3×3×3 k-mesh, spin-polarised): from 4.0 min (60 atoms, 4 steps) to 5.1 min (59 atoms, 4 steps) on 16 vCPUs (AMD EPYC), summing to 14 min.", "r²SCAN single point, 3 runs (spin-polarised): from 2.3 min (10 atoms, 1,080 k-points) to 3.1 min (59 atoms, 3×3×3 k-mesh) on 16 vCPUs (AMD EPYC), summing to 8.5 min.", "r²SCAN single point (10 atoms, 162 k-points, spin-polarised): 41 s on 4 vCPUs (AMD EPYC).", "r²SCAN single point, 2 runs (59 atoms, 180 k-points, spin-polarised): 18 to 30 min each on 32 vCPUs (Intel Xeon).", "Together these used 32 vCPU-hours.", "Its runs, timed or not, include those on the perfect crystal, but not any shared ones behind its element's energy."]}}